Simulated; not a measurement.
{"formula": "AgGe2As3", "space_group": "Cc", "property": "electric field gradients and quadrupole couplings", "method": {"name": "r²SCAN", "program": "dft", "known_error": "In our tests on 74 crystals, 83 quadrupole couplings of various elements lay typically 10% from the measured ones, and within 25% four times in five, though small ones can be far off."}, "notes": ["The gradients are for atoms at rest. Vzz is the tensor's principal value of largest size. A coupling is the size of eQVzz/h, for the isotope's tabulated quadrupole moment Q (Stone, IAEA, INDC(NDS)-0833, 2021). A site's number counts its element's sites in the structure's order."], "caution": "Some of these results are doubtful; see the notes after them.", "structure": {"cell": {"a": 7.02, "b": 12.305, "c": 6.979, "beta": 107.91}, "sites": [["Ag", "4a", 0, 0.0816, 0], ["Ge", "4a", 0.0047, 0.2552, 0.5014], ["Ge", "4a", 0.4807, 0.0839, 0.4984], ["As", "4a", 0.1179, 0.422, 0.3728], ["As", "4a", 0.1223, 0.0931, 0.3806], ["As", "4a", 0.1274, 0.2554, 0.8802]], "relaxed_in": "r²SCAN", "starting_structure": "a calculated one from the Alexandria database"}, "values": {"sites": {"Ag": {"Vzz_1e21_V_per_m2": 2.14, "asymmetry": 0.69}, "Ge1": {"Vzz_1e21_V_per_m2": -4.65, "asymmetry": 0.29, "isotope": "73Ge", "quadrupole_coupling_size_MHz": 22.0, "highest_NQR_line_MHz": 3.65}, "Ge2": {"Vzz_1e21_V_per_m2": -4.69, "asymmetry": 0.09, "isotope": "73Ge", "quadrupole_coupling_size_MHz": 22.2, "highest_NQR_line_MHz": 3.7}, "As1": {"Vzz_1e21_V_per_m2": -16.1, "asymmetry": 0.11, "Vzz_axis": "towards a neighbouring Ag", "isotope": "75As", "quadrupole_coupling_size_MHz": 121, "highest_NQR_line_MHz": 60.5}, "As2": {"Vzz_1e21_V_per_m2": -19.9, "asymmetry": 0.62, "Vzz_axis": "at 86° to its shortest bond (to Ge)", "isotope": "75As", "quadrupole_coupling_size_MHz": 149, "highest_NQR_line_MHz": 79.3}, "As3": {"Vzz_1e21_V_per_m2": -16.9, "asymmetry": 0.09, "Vzz_axis": "towards a neighbouring Ag", "isotope": "75As", "quadrupole_coupling_size_MHz": 127, "highest_NQR_line_MHz": 63.4}}}, "ground_state": {"method": "r²SCAN", "program": "dft", "energy_above_hull_meV_per_atom": 73, "magnetic_order": "none"}, "notes_on_the_results": {"notes": ["By Löwdin's projections, As1's p orbital along the axis of Vzz holds 1.41 electrons, and the two across it 1.06 each on average; As2's p orbital along the axis of Vzz holds 1.53 electrons, and the two across it 1.11 each on average; As3's p orbital along the axis of Vzz holds 1.41 electrons, and the two across it 1.06 each on average. These counts move charge from anions to cations, so they compare only between sites with like neighbours, and to about 0.03 electron. In our tests such counts followed large changes of a gradient, but not always those of about 10%.", "At Ag, Ge1 and Ge2, a coarser mesh of k-points may change the gradient by up to a quarter, or by 0.04 × 10²¹ V/m² where it is small."]}, "run_times": {"this_property": ["r²SCAN single point with electric field gradients, 2 runs (12 atoms): 20 s (288 k-points) and 38 s (9×9×9 k-mesh) on 16 vCPUs (AMD EPYC).", "r²SCAN single point (12 atoms, 288 k-points): 30 s on 16 vCPUs (AMD EPYC).", "Together these used 23 vCPU-minutes."]}}